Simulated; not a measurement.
{"formula": "Ge3Si", "space_group": "P-4m2", "property": "elastic stiffness", "method": {"name": "r²SCAN, from the stresses under strains of about 1% with the atoms relaxed, at 0 K", "program": "dft", "known_error": "In our tests of r²SCAN on semiconductors and insulators without moments, the bulk modulus was typically 6% from the measured one (167 crystals), and the shear modulus 4%, mostly too high (57)."}, "notes": ["The constants are the independent ones, in Voigt's notation, with x along a and y in the plane of a and b.", "The first three moduli are a polycrystal's, as Hill's means of Reuss's and Voigt's bounds, and they give the sound speeds and the Debye temperature. The hydrostatic bulk modulus is a single crystal's, in the limit of zero pressure. The minimum conductivity is Cahill's estimate of what vibrations alone would carry in the same solid fully disordered, at high temperature, and isn't the crystal's.", "An elastically stable crystal can still have unstable vibrations."], "values": {"bulk_modulus_GPa": 77.9, "shear_modulus_GPa": 59.5, "young_modulus_GPa": 142, "poisson_ratio": 0.2, "elastically_stable": true, "elastic_constants_GPa": {"C11": 165, "C12": 20.7, "C13": 48.1, "C33": 137, "C44": 72.0, "C66": 44.9}, "density_g_per_cm3": 4.63, "hydrostatic_bulk_modulus_GPa": 77.9, "bulk_modulus_bounds_GPa": [77.9, 77.9], "shear_modulus_bounds_GPa": [57.9, 61.2], "universal_anisotropy_index": 0.28, "bulk_over_shear_modulus": 1.31, "young_moduli_along_x_y_z_GPa": [148, 148, 112], "linear_compressibilities_along_x_y_z_per_TPa": [4.26, 4.26, 4.31], "longitudinal_sound_speed_km_per_s": 5.83, "transverse_sound_speed_km_per_s": 3.58, "mean_sound_speed_km_per_s": 3.96, "debye_temperature_K": 420, "minimum_lattice_thermal_conductivity_W_per_m_K": 0.92}, "structure": {"cell": {"a": 3.967, "c": 5.604}, "sites": [["Ge", "1a", 0, 0, 0], ["Ge", "2g", 0, 0.5, 0.2557], ["Si", "1c", 0.5, 0.5, 0.5]], "relaxed_in": "r²SCAN", "starting_structure": "an ordered model of a disordered alloy, made by putting other elements into a structure from the Materials Project or the Crystallography Open Database and relaxing it with the learned potential PET-OMat"}, "ground_state": {"method": "r²SCAN", "program": "dft", "energy_above_hull_meV_per_atom": 8, "magnetic_order": "none"}, "notes_on_the_results": {"notes": ["The remaining notes are on the crystal's structure and ground state.", "At its size, the gap in r²SCAN is typically 20 to 40% too narrow, by our tests, and can be under half the real one."]}, "run_times": {"this_property": ["r²SCAN relaxation in a fixed cell for the elastic constants, 2 runs (4 atoms, 576 k-points, 4 steps): 10 to 13 s each on 16 vCPUs (AMD EPYC).", "r²SCAN relaxation in a fixed cell for the elastic constants, 2 runs (4 atoms, 576 k-points): 11 s (1 step) and 15 s (3 steps) on 4 vCPUs (AMD EPYC).", "Together these used 7.9 vCPU-minutes."]}}